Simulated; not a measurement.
{"formula": "RbMnHfF7", "space_group": "Cmcm", "property": "effective masses", "method": {"name": "r²SCAN+U without spin–orbit coupling or phonons, as the bare bands' conductivity masses, averaged over each edge's carriers at 300 K", "program": "The DFT code and BoltzTraP2 26.3.1"}, "notes": ["A carrier's mass is the harmonic mean over directions.", "The distance to the next band is the least at one k-point, among the states within 0.1 eV of the edge.", "The masses are averaged over magnetic domains.", "The moments are held in their order, which a real crystal may have lost at 300 K. Another order, even of nearly the same energy, can halve or double a heavy mass.", "Values are capped at 50 mₑ. A heavier mass is only rough, and the interpolation's noise can make it far too light.", "These masses can depend strongly on the U, and with the same U two codes differed by a quarter in one of our tests. Real carriers in such a crystal may hop as small polarons, which are left out.", "The remaining notes are on the crystal's structure and ground state.", "In our tests on five chlorides and bromides, the gap in r²SCAN with a U was up to 1.5 eV too narrow. We have tested no fluoride, whose gap may be several eV too narrow.", "r²SCAN+U can choose the wrong magnetic order, or give one to a crystal that really has none."], "caution": "Some of these results are doubtful; see the notes after them.", "structure": {"cell": {"a": 6.647, "b": 10.937, "c": 8.291}, "sites": [["Rb", "4a", 0, 0, 0], ["Mn", "4c", 0, 0.3086, 0.25], ["Hf", "4c", 0, 0.6919, 0.25], ["F", "4c", 0, 0.5058, 0.25], ["F", "8f", 0, 0.2986, 0.5072], ["F", "8g", 0.1823, 0.8482, 0.25], ["F", "8g", 0.1994, 0.1419, 0.25]], "relaxed_in": "r²SCAN+U (U = 1.7 eV on Mn)", "starting_structure": "a guess, made by putting other elements into another crystal's structure, and relaxing or resizing it with learned potentials"}, "values": {"electron_mass_mₑ": 0.57, "electron_masses_by_direction_mₑ": {"along c": 0.54, "along b": 0.59, "along a": 0.59}, "electron_density_of_states_mass_mₑ": 0.57, "effective_density_of_conduction_states_at_300_K_per_cm3": 1.1e+19, "distance_to_the_next_conduction_band_of_its_spin_eV": 0.29, "hole_mass_mₑ": "over 50", "hole_masses_by_direction_mₑ": {"along a": "over 50", "along c": "over 50", "along b": "over 50"}, "hole_density_of_states_mass_mₑ": 31, "effective_density_of_valence_states_at_300_K_per_cm3": 4.3e+21, "distance_to_the_next_valence_band_of_its_spin_eV": 0.0}, "ground_state": {"method": "r²SCAN+U", "program": "dft", "energy_above_hull_meV_per_atom": 0, "magnetic_order": "antiferromagnetic", "kind_of_order_is_decided_in_this_method": false}, "notes_on_the_results": {"notes": ["Holes: 310 mₑ along a, 360 along c and 700 along b, with a harmonic mean of 400. Their density-of-states mass, with all bands and valleys, is 30.9 mₑ. At the edge's own wavevector, the next band of its spin lies 0.01 eV lower. Among the states within 0.1 eV of the edge, that vertical distance falls to zero.", "The magnetic cell is twice as large as the crystal's primitive cell. That folds the bands, so the next band can be the same one, brought from another wavevector.", "The remaining notes are on the crystal's structure and ground state.", "The magnetic order is undecided, since the lowest states are too close to rank with confidence.", "The gap depends on the order: in r²SCAN+U and on the same k-points, another state, with a net moment of 5.0 μB per formula unit, has a gap that is 0.37 eV narrower."], "on_the_method": {"known_error": "We have no test on magnets or on bands as narrow as its holes', whose masses depend strongly on the functional and the U, and whose real carriers often hop as small polarons."}}, "run_times": {"this_property": ["r²SCAN+U single point with band energies, 7 runs (40 atoms, 72 k-points, spin-polarised): from 39 s (bands at 50 k-points) to 6.0 min (bands at 160 k-points) on 16 vCPUs, summing to 25 min.", "BoltzTraP2, band interpolation and Boltzmann transport (40 atoms, 22 bands, 453 irreducible k-points): 12 s on 4 vCPUs (AMD EPYC).", "Together these used 6.6 vCPU-hours."]}}